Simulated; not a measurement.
{"formula": "ZrCu7Al5", "space_group": "Imm2", "property": "orbital make-up of the electronic states", "method": {"name": "r²SCAN, with Löwdin's projections of the states", "program": "our DFT code", "known_error": "In our tests on 61 crystals, our DFT code and VASP agreed within 0.05 eV on a centre and 1 point on a share nine times in ten, but another choice of orbitals often changes a share by 10 to 60% of itself, and typically moves a centre by 0.1 eV, or by 0.3 for an early metal's d and 0.7 for a metal's p."}, "notes": ["Our DFT code projects the states on free atoms' orbitals, made orthogonal by Löwdin's method, and our own script averages over energy, so counts and shares are approximate.", "A shell's centre is the mean energy of the middle 80% of its filled states, over all its element's atoms, and its marks are the means around their 10% and 90% points. Its count includes its share of the bonds, so a formally empty shell has one too.", "Energies are from the Fermi level, and states are counted down to −12 eV, or −17 for Zr 4d and Al 3p. A shell may have gaps between its marks, so its centre is a mean and needn't be a level. Weight in a distant band can pull a mark far out, and the centre too.", "Densities of states are of both spins, and are converged to about 5%, except beside narrow peaks and in dips. Those at the Fermi level are averaged over about 0.1 eV, so beside a steep edge they take in its tail.", "The rest of the states lies in shells that aren't named, such as most elements' outer s, or in no orbital, as between the atoms. Most metals' empty p shells aren't projected on, so their neighbours' counts and shares take in part of that weight."], "structure": {"cell": {"a": 4.891, "b": 8.462, "c": 8.51}, "sites": [["Zr", "2a", 0, 0, 0], ["Cu", "2b", 0, 0.5, 0.2908], ["Cu", "4d", 0, 0.2762, 0.5024], ["Cu", "8e", 0.2495, 0.2519, 0.7552], ["Al", "2a", 0, 0, 0.3507], ["Al", "2a", 0, 0, 0.6611], ["Al", "2b", 0, 0.5, 0.6994], ["Al", "4d", 0, 0.3434, 0.0088]], "relaxed_in": "r²SCAN", "starting_structure": "a calculated one from the Materials Project"}, "values": {"filled_shells": {"Zr 4d": {"electrons_per_atom": 3.3, "centre_eV": -2.12, "lower_mark_eV": -5.6, "upper_mark_eV": -0.4}, "Cu 3d": {"electrons_per_atom": 9.7, "centre_eV": -3.57, "lower_mark_eV": -4.9, "upper_mark_eV": -2.3}, "Al 3p": {"electrons_per_atom": 2.5, "centre_eV": -3.88, "lower_mark_eV": -8.0, "upper_mark_eV": -0.8}}, "states_at_the_fermi_level_per_eV_per_atom": 0.26, "mean_states_per_eV_per_atom_in_ranges_from_the_fermi_level": {"−1.5 to 0 eV": 0.45, "−0.3 to 0 eV": 0.27, "0 to 0.3 eV": 0.24, "0 to 1.5 eV": 0.28}, "shares_at_the_fermi_level_percent": {"Al 3p": 34, "Zr 4d": 26, "Cu 3d": 18, "the rest": 22}, "states_at_the_fermi_level_per_eV_per_atom_of_its_element": {"Zr 4d": 0.88, "Cu 3d": 0.087, "Al 3p": 0.23}}, "ground_state": {"method": "r²SCAN", "program": "our DFT code", "energy_above_hull_meV_per_atom": 9, "magnetic_order": "none"}, "notes_on_the_results": {"notes": ["Within 1.5 eV of the Fermi level the density of states, per eV and atom and averaged over about 0.1 eV, is highest (0.64) at −1.20 eV. Within 1.5 eV of the Fermi level it is lowest (0.24) at +0.20 eV."]}, "run_times": {"this_property": ["Our DFT code, r²SCAN single point with density of states (13 atoms, 9×9×9 k-mesh, 16×16×16 k-mesh for the density of states): 1.8 min on 16 vCPUs (AMD EPYC)."]}}